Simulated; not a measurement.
{"formula": "Li2CrVSe4", "space_group": "P2/m", "property": "magnetic ground state among collinear orders", "method": {"name": "r²SCAN", "program": "dft", "known_error": "On metals of V to Ni other than oxides and halides in our tests, it told rightly whether a magnet has a net moment or is an antiferromagnet in 82 of 96, made strong magnets' net moments 14% too large on average, and gave moments to 13 of 22 that have no magnetic order. Its competing phases and elements may have used any of our builds. Put on one zero, their energies agreed within 0.13 meV per atom in nine of ten, but about one magnetic run in fifty ended in another state."}, "notes": ["The moments are spins alone, and a site's is that within a sphere whose radius is about 0.4 of its atom's shortest bond.", "A label such as Se1 counts that element's sites, in the structure's order.", "The polarisation is averaged over about 0.1 eV.", "r²SCAN can give a metal moments that are too large, or that the real one lacks, and can choose the wrong order."], "caution": "Some of these results are doubtful; see the notes after them.", "structure": {"cell": {"a": 6.438, "b": 3.673, "c": 6.67, "beta": 108.85}, "sites": [["Li", "1a", 0, 0, 0], ["Li", "1e", 0.5, 0.5, 0], ["Cr", "1f", 0, 0.5, 0.5], ["V", "1g", 0.5, 0, 0.5], ["Se", "2m", 0.2389, 0, 0.727], ["Se", "2n", 0.2542, 0.5, 0.2728]], "relaxed_in": "r²SCAN", "starting_structure": "a calculated one from the Alexandria database"}, "values": {"magnetic_order": "ferromagnetic", "kind_of_order_is_decided_in_this_method": false, "net_moment_μB_per_formula_unit": 5.0, "magnetisation_T": 0.39, "site_moments_μB": {"Cr": 2.97, "V": 1.88, "Se1": -0.07, "Se2": -0.08}, "spin_polarisation_at_fermi_level_percent": 100, "whole_band_gap_of_the_insulating_spin_eV": 1.25, "list_of_orders": [{"order": "parallel spins", "energy_meV_per_magnetic_atom": 0}, {"order": "spins opposed in none of the Cr–Cr pairs at 3.67 Å, none of the V–V pairs at 3.67 Å, none of the Cr–V pairs at 3.71 Å, all at 6.66 Å and all of the Cr–Cr pairs at 6.67 Å", "energy_meV_per_magnetic_atom": 1.0}, {"order": "spins opposed in none of the Cr–Cr pairs at 3.67 Å, none of the V–V pairs at 3.67 Å, half of the Cr–V pairs at 3.71 Å, none at 6.66 Å and half of the Cr–Cr pairs at 6.67 Å", "energy_meV_per_magnetic_atom": 10.4}, {"order": "spins opposed in all of the Cr–Cr pairs at 3.67 Å, none of the V–V pairs at 3.67 Å, half of the Cr–V pairs at 3.71 Å, half at 6.66 Å and all of the Cr–Cr pairs at 6.67 Å", "energy_meV_per_magnetic_atom": 22}, {"order": "Cr opposed to V (spins opposed in none of the Cr–Cr pairs at 3.67 Å, none of the V–V pairs at 3.67 Å, all of the Cr–V pairs at 3.71 Å, all at 6.66 Å and none of the Cr–Cr pairs at 6.67 Å)", "energy_meV_per_magnetic_atom": 31}]}, "ground_state": {"method": "r²SCAN", "program": "dft", "energy_above_hull_meV_per_atom": 17}, "notes_on_the_results": {"notes": ["By their coarse meshes of k-points, the list's energies can be several meV off.", "The magnetic order is undecided, since the lowest states are too close to rank with confidence. One of them has opposed spins and no net moment, and the values are for another.", "This is the lowest state found from 14 collinear starts. The list's distances and energies, per Cr or V atom, are from rougher runs with fewer k-points, on the structure relaxed from parallel spins. With the full k-points, and relaxed only where that promised a gain, the best other state lies 1.0 meV per Cr or V atom higher. The list leaves out further states, from +11.0 up.", "It is a half-metal, with its gap in the minority spin.", "The ground state's bands, in r²SCAN, touch or overlap only slightly, and that functional can close a real gap."]}}